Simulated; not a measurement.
{"formula": "Bi2InSe4Cl", "space_group": "C2/m", "property": "band gap", "method": {"name": "HSE06, without phonons or spin–orbit coupling, but for the values that name the coupling", "program": "dft", "known_error": "In our tests on 56 compounds of Tl, Pb or Bi, HSE06 without spin–orbit coupling missed the measured gap by 0.5 eV on average, and was usually too wide."}, "notes": ["HSE06's band edges were sought on its k-mesh, at points where the ground state's bands lie at or near their edges, and where its own levels pointed to a narrower gap. So a place that symmetry doesn't fix is usually taken from those bands, and is only rough.", "The change that spin–orbit coupling makes to the gap is from HSE06 made self-consistent with it.", "In our tests on 16 gaps under 4 eV, HSE06 with the coupling was 0.2 eV narrower than measured on average, and it can be 1 eV narrower in an ionic crystal.", "Coordinates of k are in the reciprocal axes of the conventional cell."], "structure": {"cell": {"a": 12.872, "b": 4.047, "c": 8.981, "beta": 116.57}, "sites": [["Bi", "4i", 0.201, 0, 0.728], ["In", "2a", 0, 0, 0], ["Se", "4i", 0.1649, 0, 0.3182], ["Se", "4i", 0.3758, 0, 0.0598], ["Cl", "2d", 0, 0.5, 0.5]], "relaxed_in": "r²SCAN+rVV10", "starting_structure": "a calculated one, made by putting other elements into a structure from the Materials Project or the Crystallography Open Database and relaxing it with the learned potential PET-OMat"}, "values": {"band_gap_eV": 1.69, "gap_type": "indirect", "valence_top_at": "near k = (0.12, 0.23, 0.43)", "conduction_bottom_at": "near k = (0.39, 0, −0.41)", "least_direct_gap_eV": 1.97, "least_direct_gap_at": "near k = (0.33, 0, −0.33)", "band_gap_with_spin_orbit_eV": 1.47, "least_direct_gap_with_spin_orbit_eV": 1.68}, "ground_state": {"method": "r²SCAN+rVV10", "program": "dft", "energy_above_hull_meV_per_atom": 3, "band_gap_eV": 1.38, "band_gap_with_spin_orbit_eV": 1.17, "magnetic_order": "none"}, "run_times": {"this_property": ["HSE06 single point with band energies, 2 runs (8 atoms): 19 s (81 k-points, bands at 11 k-points) and 24 s (24 k-points, bands at 4 k-points) on 16 vCPUs.", "HSE06+SOC single point with band energies (8 atoms, 24 k-points, bands at 4 k-points): 58 s on 16 vCPUs (AMD EPYC).", "Together these used 27 vCPU-minutes."]}}